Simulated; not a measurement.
{"step": "Al(CH3)3* + MoO2Cl2* → Al(CH3)3Cl* + MoO2Cl*", "face": "Mo(321)", "about": "Part of a network of reactions for the thermal atomic layer deposition of Mo on itself. The slab was cut from the crystal at rev-vdW-DF2's lattice (a = 3.149 Å), and is 8.2 Å thick, with its lowest 45% of atoms held. It has narrow (110) terraces, between close-packed steps. In rev-vdW-DF2's tests of this slab with Cl, CO and an adatom, a finer k-mesh than the energies' moved an energy of adsorption by up to 0.02 eV (0.9%), a wider cell (where the site was the same) by 0.010 eV (0.5%), and more held layers by 0.007 eV (0.4%), where the percentages are of those energies' mean size.", "method": "Plane-wave PAW DFT in our DFT code. rev-vdW-DF2 made the structures and vibrations, from starts that learned potentials proposed, and r²SCAN+rVV10, optB88-vdW and RPBE are single points on those structures. optB88-vdW is close kin to rev-vdW-DF2, so their agreement shows little, and RPBE has no dispersion, so it binds large fragments too weakly. A star marks what is adsorbed. Each fragment is alone in its cell on a clean face, where a film that grows is crowded and rough. Energies are electronic, with no zero-point energy unless they say so. The slab is Mo66, with its lowest 30 atoms held, in a cell of 1.11 nm² by 25 Å, with a dipole correction. Its k-mesh is 2×2 shifted for structures and 3×3 for energies, which are extrapolated from a Gaussian smearing of 0.2 eV. Each energy had a search for lower electronic states. rev-vdW-DF2's also tested for a magnet, and the other methods have spin only where it found one. Reactants and products are each at their lowest found, and apart, from runs that aren't among those timed here. For a metal complex that any cycle doses, a whole silane, H2, O2, O3 and N2O, that is only among the forms in which it lands from the gas.", "search": "The learned potential PET-MAD began 36 scans and 80 guesses with the bonds half made, and refined the lowest.", "known_errors": ["Against 9 binding energies of H, O and small molecules on Ru, Rh and Ir, derived from measurements, the mean absolute error was 0.33 eV (29% of the mean size) in rev-vdW-DF2, 0.49 (43%) in r²SCAN+rVV10, 0.33 (29%) in optB88-vdW and 0.29 (25%) in RPBE. In rev-vdW-DF2, all of them were too strong. RPBE's error is mostly that of NH₃ and two alkanes, which it binds too weakly or not at all. In rev-vdW-DF2, 7 differences between them of over 0.2 eV (0.61 on average) were 25% off, and 100% had the right sign. So rev-vdW-DF2 missed our pass mark (0.2 eV and 25%, with differences under 50% off and 85% right in sign). Trends between faces are barely tested. No measured case had a halogen, a precursor or a large ligand, or was on Mo or a compound.", "In all 26 whole reactions that were checked against tabulated enthalpies (of metal halides, carbonyls and RuO₄), all four methods put the way from the gaseous precursor to the film too far uphill, by a mean 1.6 to 1.9 eV a molecule (47% to 57% of the mean size). Their spread doesn't show this error, and how it's shared among the steps is unknown.", "A random 162 steps were searched again on PET-MAD alone, about three times as hard and from another seed. In rev-vdW-DF2 its top was over 0.1 eV lower (about 14% of a typical barrier) in 24, and that much higher in 11. Only 10 of the lower ones were converged saddles that lead to the products, and those were at most 0.5 eV lower.", "As a test of the program alone, VASP made r²SCAN+rVV10 single points on the same structures for 1099 steps of smaller fragments without spin. Its barriers differed from our DFT code's by a mean 0.004 eV (0.6% of their mean size), and by at most 0.03."], "outcome": "Its barrier is unknown, which doesn't show that the step is slow. The search with the potential found no path from these reactants to these products.", "reaction_energy_eV": {"rev-vdW-DF2": 0.66, "r²SCAN+rVV10": 0.79, "optB88-vdW": 0.66, "RPBE": 0.79, "range": "0.13 eV, 18% of their mean size (0.13 eV without RPBE)", "signs": "agree"}, "run_times": ["a search for a fragment's poses with the learned potential PET-MAD (79 atoms): 690 s on 16 vCPUs (AMD EPYC).", "a search for a step's saddles with the learned potential PET-MAD (84 atoms): 2,202 s on 16 vCPUs (Intel Xeon)."]}